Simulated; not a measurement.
{"formula": "Y2Fe3Co", "space_group": "R-3m", "property": "orbital make-up of the electronic states", "method": {"name": "r²SCAN, with Löwdin's projections of the states", "program": "our DFT code", "known_error": "In our tests on 61 crystals, our DFT code and VASP agreed within 0.05 eV on a centre and 1 point on a share nine times in ten, but another choice of orbitals often changes a share by 10 to 60% of itself, and typically moves a centre by 0.1 eV, or by 0.3 for an early metal's d and 0.7 for a metal's p."}, "notes": ["Our DFT code projects the states on free atoms' orbitals, made orthogonal by Löwdin's method, and our own script averages over energy, so counts and shares are approximate.", "A shell's centre is the mean energy of the middle 80% of its filled states, over all its element's atoms, and its marks are the means around their 10% and 90% points. Its count includes its share of the bonds, so a formally empty shell has one too.", "Energies are from the Fermi level, and states are counted down to −12 eV, or −17 for Y 4d. A shell may have gaps between its marks, so its centre is a mean and needn't be a level. Weight in a distant band can pull a mark far out, and the centre too.", "Densities of states are of both spins, and are converged to about 5%, except beside narrow peaks and in dips. Those at the Fermi level are averaged over about 0.1 eV, so beside a steep edge they take in its tail.", "The rest of the states lies in shells that aren't named, such as most elements' outer s, or in no orbital, as between the atoms. Most metals' empty p shells aren't projected on, so their neighbours' counts and shares take in part of that weight.", "The d shell of Y is wide enough to take in part of the neighbours' states, so its weight in the filled states and at the Fermi level can be too high.", "The remaining notes are on the crystal's structure and ground state.", "r²SCAN puts the magnetic metals Cr, Fe and Co too low in energy beside many of their compounds, so one that has been made can seem unstable, most of all where that element is among its competing phases.", "r²SCAN can give a metal moments that are too large, or that the real one lacks, and can choose the wrong order."], "values": {"filled_shells": {"Y 4d": {"electrons_per_atom": 2.4, "centre_eV": -2.0, "lower_mark_eV": -4.2, "upper_mark_eV": -0.5}, "Fe 3d": {"electrons_per_atom": 6.7, "centre_eV": -2.43, "lower_mark_eV": -3.9, "upper_mark_eV": -0.7}, "Co 3d": {"electrons_per_atom": 7.8, "centre_eV": -2.14, "lower_mark_eV": -3.6, "upper_mark_eV": -1.0}}, "states_at_the_fermi_level_per_eV_per_atom": 0.29, "mean_states_per_eV_per_atom_in_ranges_from_the_fermi_level": {"−1.5 to 0 eV": 1.33, "−0.3 to 0 eV": 0.47, "0 to 0.3 eV": 0.39, "0 to 1.5 eV": 0.86}, "shares_at_the_fermi_level_percent": {"Fe 3d": 44, "Y 4d": 24, "Co 3d": 7, "the rest": 25}, "states_at_the_fermi_level_per_eV_per_atom_of_its_element": {"Y 4d": 0.21, "Fe 3d": 0.25, "Co 3d": 0.12}}, "structure": {"cell": {"a": 5.202, "c": 12.623}, "sites": [["Y", "6c", 0, 0, 0.3745], ["Fe", "9d", 0.5, 0, 0.5], ["Co", "3a", 0, 0, 0]], "relaxed_in": "r²SCAN", "starting_structure": "a calculated one from the Alexandria database"}, "ground_state": {"method": "r²SCAN", "program": "our DFT code", "energy_above_hull_meV_per_atom": 41, "magnetic_order": "ferrimagnetic"}, "notes_on_the_results": {"notes": ["Within 1.5 eV of the Fermi level the density of states, per eV and atom and averaged over about 0.1 eV, is highest (2.20) at −1.05 eV. It stays above half of that from −1.48 to −0.33 eV. Within 1.5 eV of the Fermi level it is lowest (0.27) at −0.05 eV."]}, "run_times": {"this_property": ["Our DFT code, r²SCAN single point with density of states (6 atoms, 9×9×9 k-mesh, 16×16×16 k-mesh for the density of states, spin-polarised): 35 s on 16 vCPUs (AMD EPYC)."]}}